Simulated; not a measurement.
{"formula": "Pb2Cu3O2(NO3)2(SeO3)2", "space_group": "Cmc2_1", "property": "phonon spectrum", "method": {"name": "harmonic phonons by finite displacements in r²SCAN+rVV10", "program": "The DFT code for the forces and phonopy 4.13 for the interpolation, with our own scripts for the force constants and sums", "known_error": "In our tests of r²SCAN on magnetic insulators, mostly with a U, the highest optical frequency at Γ, without any longitudinal shift, was typically 1% from the measured one and at worst 35% (17 crystals), and the entropy, which lacks the spins' part, up to 22% too low (4)."}, "notes": ["The force constants are from frozen waves at 6 distinct wavevectors, on a superlattice that is at least 11 Å across.", "The LO–TO splitting is from Born charges and ε∞ found by perturbation theory with PBEsol+U, on the crystal as relaxed in PBEsol+U, with a U of 7 eV on Cu, so the longitudinal modes and the highest frequency are less sure than the rest.", "The optical frequencies at Γ are without the shift of the longitudinal modes.", "The sums over the modes are given whether or not the crystal survives to each temperature, and leave out anharmonicity, thermal expansion and the spins' part.", "An instability between the calculated wavevectors could be missed, as could a weak one to a uniform strain.", "The Debye temperature is that of a Debye spectrum with the same mean frequency, and can lie far from the usual one, which rests on the sound waves.", "The dispersion's lines are in the reciprocal axes of the conventional cell, and run from Γ up to the wave that doubles the primitive cell. A point with * is interpolated, which is least sure for the lowest branches, and can make a real mode imaginary. At ζ = 0 the longitudinal modes have their shift for that direction. Only the lowest and the highest modes are listed, and … stands for the rest.", "Wavevectors q are in the reciprocal axes of the conventional cell. After ≡ comes the shortest equivalent one.", "The vibrations are calculated without spin–orbit coupling, which can shift them with such heavy atoms.", "The remaining notes are on the crystal's structure and ground state.", "r²SCAN binds monovalent Cu in oxides too weakly against divalent Cu and the metal, by about 0.1 eV for each Cu atom in our test against measurement. So it makes Cu₂O unstable against CuO and Cu, though the real one is stable.", "Without a U, the gap in r²SCAN+rVV10 of a compound with moments on an open d shell can be several times too narrow.", "r²SCAN+rVV10 can choose the wrong magnetic order, or give one to a crystal that really has none."], "caution": "Some of these results are doubtful; see the notes after them.", "structure": {"cell": {"a": 5.609, "b": 12.359, "c": 19.316}, "sites": [["Pb", "4a", 0, 0.0314, 0], ["Pb", "4a", 0, 0.2673, 0.1959], ["Cu", "4a", 0, 0.1172, 0.3484], ["Cu", "8b", 0.2499, 0.367, 0.3489], ["N", "4a", 0, 0.3559, 0.6443], ["N", "4a", 0, 0.4038, 0.0471], ["Se", "4a", 0, 0.0332, 0.7118], ["Se", "4a", 0, 0.2668, 0.4855], ["O", "4a", 0, 0.0347, 0.8762], ["O", "4a", 0, 0.0901, 0.2515], ["O", "4a", 0, 0.1438, 0.4452], ["O", "4a", 0, 0.2691, 0.322], ["O", "4a", 0, 0.2859, 0.6918], ["O", "4a", 0, 0.4669, 0.9964], ["O", "8b", 0.1939, 0.3725, 0.0727], ["O", "8b", 0.1938, 0.3897, 0.6206], ["O", "8b", 0.2373, 0.0928, 0.7517], ["O", "8b", 0.237, 0.3273, 0.4461]], "relaxed_in": "r²SCAN+rVV10", "starting_structure": "a calculated one from the Materials Project"}, "values": {"has_imaginary_modes": false, "highest_frequency_cm-1": 1409, "optical_frequencies_at_gamma_cm-1": [23, 30, 40, 43, 48, 50, 60, 60, 63, 71, 71, 74, 76, 78, 78, 80, 84, 84, 84, 85, 86, 91, 95, 99, 102, 105, 105, 106, 113, 114, 117, 120, 123, 123, 128, 128, 129, 135, 137, 139, 140, 152, 153, 155, 155, 158, 159, 160, 161, 168, 172, 173, 173, 184, 184, 194, 194, 194, 195, 210, 213, 228, 229, 270, 272, 290, 290, 299, 299, 311, 311, 343, 343, 350, 350, 368, 368, 388, 389, 412, 412, 427, 427, 439, 439, 465, 467, 483, 495, 495, 498, 505, 505, 556, 556, 565, 569, 570, 584, 701, 701, 713, 713, 717, 717, 717, 719, 722, 722, 723, 724, 726, 726, 740, 741, 811, 811, 813, 814, 815, 816, 818, 821, 1070, 1070, 1074, 1074, 1353, 1353, 1360, 1361, 1375, 1375, 1384, 1399], "highest_longitudinal_frequency_at_gamma_cm-1": 1405, "frequencies_at_zone_boundary_cm-1": {"q = (0, 0, 1/2)": [15, 15, 18, 18, 28, 28, 45, 45, 57, 57, 60, 60, 71, 71, 75, 75, 80, 80, 82, 82, 84, 84, 86, 86, 93, 93, 102, 102, 103, 103, 113, 113, 120, 120, 121, 121, 128, 128, 129, 129, 138, 138, 140, 140, 153, 153, 155, 155, 160, 160, 163, 163, 171, 171, 172, 172, 184, 184, 194, 194, 194, 194, 212, 212, 229, 229, 272, 272, 290, 290, 299, 299, 311, 311, 343, 343, 350, 350, 368, 368, 389, 389, 412, 412, 427, 427, 439, 439, 467, 467, 495, 495, 498, 498, 505, 505, 556, 556, 569, 569, 584, 584, 701, 701, 713, 713, 717, 717, 717, 717, 723, 723, 724, 724, 726, 726, 741, 741, 811, 811, 813, 813, 816, 816, 821, 821, 1070, 1070, 1074, 1074, 1353, 1353, 1362, 1362, 1375, 1375, 1399, 1399], "q = (1, 0, 0) ≡ (0, 1, 0)": [27, 29, 45, 48, 48, 52, 57, 60, 63, 66, 66, 67, 71, 74, 75, 75, 75, 78, 83, 86, 88, 88, 95, 95, 96, 97, 101, 101, 103, 104, 107, 108, 109, 112, 113, 113, 118, 119, 131, 131, 134, 138, 141, 142, 145, 148, 149, 149, 153, 155, 156, 160, 169, 170, 172, 174, 177, 178, 186, 187, 190, 190, 213, 214, 241, 241, 254, 254, 300, 301, 301, 301, 325, 326, 340, 340, 342, 343, 373, 373, 400, 400, 427, 427, 428, 428, 451, 451, 476, 476, 479, 479, 488, 488, 537, 537, 538, 539, 564, 564, 568, 568, 701, 701, 713, 713, 716, 717, 721, 721, 722, 723, 726, 726, 751, 753, 755, 757, 812, 812, 814, 814, 818, 818, 819, 820, 1070, 1070, 1074, 1074, 1344, 1344, 1368, 1369, 1384, 1384, 1387, 1389], "q = (1, 0, 1/2) ≡ (0, 1, 1/2)": [28, 28, 48, 48, 48, 48, 58, 58, 64, 64, 66, 66, 73, 73, 74, 74, 77, 77, 85, 85, 88, 88, 95, 95, 98, 98, 99, 99, 104, 104, 109, 109, 111, 111, 112, 112, 119, 119, 131, 131, 136, 136, 142, 142, 147, 147, 148, 148, 154, 154, 158, 158, 170, 170, 173, 173, 178, 178, 186, 186, 190, 190, 213, 213, 241, 241, 254, 254, 301, 301, 301, 301, 326, 326, 340, 340, 343, 343, 373, 373, 400, 400, 427, 427, 428, 428, 451, 451, 476, 476, 479, 479, 488, 488, 537, 537, 539, 539, 564, 564, 568, 568, 701, 701, 713, 713, 717, 717, 721, 721, 723, 723, 726, 726, 753, 753, 755, 755, 812, 812, 814, 814, 818, 818, 820, 820, 1070, 1070, 1074, 1074, 1344, 1344, 1368, 1368, 1384, 1384, 1388, 1388], "q = (1/2, 1/2, 0)": [31, 36, 46, 51, 53, 54, 65, 65, 67, 68, 70, 72, 75, 77, 77, 81, 83, 90, 91, 91, 95, 95, 97, 98, 101, 105, 106, 107, 111, 112, 117, 117, 120, 120, 124, 124, 130, 130, 135, 135, 138, 140, 145, 146, 148, 148, 152, 152, 153, 154, 158, 158, 160, 162, 169, 170, 174, 174, 180, 180, 192, 193, 217, 217, 244, 244, 256, 257, 268, 268, 302, 302, 334, 334, 340, 340, 349, 350, 380, 380, 389, 389, 415, 415, 447, 447, 453, 454, 467, 467, 475, 475, 490, 490, 525, 525, 541, 542, 556, 556, 560, 560, 712, 713, 714, 714, 721, 722, 723, 723, 726, 726, 736, 736, 745, 746, 748, 750, 810, 810, 812, 812, 813, 813, 816, 816, 1070, 1070, 1074, 1074, 1351, 1351, 1360, 1361, 1373, 1373, 1404, 1408], "q = (1/2, 1/2, 1/2)": [33, 33, 49, 49, 54, 54, 65, 65, 68, 68, 71, 71, 75, 75, 79, 79, 88, 88, 91, 91, 94, 94, 98, 98, 103, 103, 107, 107, 112, 112, 117, 117, 120, 120, 124, 124, 130, 130, 135, 135, 139, 139, 146, 146, 148, 148, 152, 152, 154, 154, 158, 158, 162, 162, 170, 170, 174, 174, 180, 180, 193, 193, 217, 217, 244, 244, 256, 256, 268, 268, 302, 302, 334, 334, 340, 340, 349, 349, 380, 380, 389, 389, 415, 415, 447, 447, 453, 453, 467, 467, 475, 475, 490, 490, 525, 525, 541, 541, 556, 556, 560, 560, 712, 712, 714, 714, 722, 722, 723, 723, 726, 726, 736, 736, 746, 746, 749, 749, 810, 810, 812, 812, 813, 813, 816, 816, 1070, 1070, 1074, 1074, 1351, 1351, 1360, 1360, 1373, 1373, 1406, 1406]}, "dispersion_cm-1": {"(ζ, 0, 0)": {"ζ = 0": [0, 0, 0, 23, 30, 40, 43, 48, 50, 60, 63, 67, 71, 71, 76, 77, 78, "…", 1361, 1375, 1384, 1399, 1405], "ζ = 1/2*": [35, 38, 47, 50, 55, 58, 63, 65, 66, 70, 70, 71, 74, 76, 78, "…", 1359, 1374, 1375, 1404, 1407], "ζ = 1": [27, 29, 45, 48, 48, 52, 57, 60, 63, 65, 66, 67, 71, 74, 75, "…", 1368, 1369, 1384, 1384, 1387, 1389]}, "(0, ζ, 0)": {"ζ = 0": [0, 0, 0, 23, 30, 40, 44, 48, 50, 60, 60, 63, 71, 71, 74, 76, 78, "…", 1360, 1373, 1375, 1375, 1384, 1401], "ζ = 1/2*": [18, 27, 28, 36, 43, 48, 54, 56, 60, 61, 67, 68, 71, 72, 73, "…", 1365, 1370, 1380, 1380, 1386, 1393], "ζ = 1": [27, 29, 45, 48, 48, 52, 57, 60, 63, 65, 66, 67, 71, 74, 75, "…", 1368, 1369, 1384, 1384, 1387, 1389]}, "(0, 0, ζ)": {"ζ = 0": [0, 0, 0, 23, 30, 40, 43, 48, 50, 60, 60, 63, 71, 71, 74, 76, 77, "…", 1361, 1362, 1375, 1375, 1399, 1399], "ζ = 1/4*": [8, 10, 14, 21, 27, 39, 42, 47, 53, 60, 60, 61, 71, 71, 74, "…", 1361, 1362, 1375, 1375, 1399, 1399], "ζ = 1/2": [15, 15, 18, 18, 28, 28, 45, 45, 57, 57, 60, 60, 71, 71, 75, 75, 80, 80, 82, 82, 84, 84, 86, 86, 93, 93, 102, 102, 103, 103, "…", 1074, 1074, 1353, 1353, 1362, 1362, 1375, 1375, 1399, 1399]}}, "density_of_states": {"bin_width_cm-1": 100, "percent_of_modes": [19, 26, 6, 8, 9, 6, 0, 12, 6, 0, 3, 0, 0, 5, 1]}, "mean_frequency_cm-1": 409, "mean_frequency_by_element_cm-1": {"Pb": 79, "Cu": 215, "N": 917, "Se": 266, "O": 446}, "debye_temperature_of_the_mean_frequency_K": 785, "widest_gap_cm-1": 270, "branch_groups": [{"branches": 78, "range_cm-1": [0, 352], "kinetic_energy_percent": {"O": 48, "Cu": 20, "Pb": 15, "Se": 13}}, {"branches": 4, "range_cm-1": [368, 400], "kinetic_energy_percent": {"O": 95}}, {"branches": 20, "range_cm-1": [411, 588], "kinetic_energy_percent": {"O": 88, "Cu": 10}}, {"branches": 16, "range_cm-1": [701, 772], "kinetic_energy_percent": {"O": 89}}, {"branches": 8, "range_cm-1": [809, 822], "kinetic_energy_percent": {"O": 57, "N": 39}}, {"branches": 4, "range_cm-1": [1070, 1074], "kinetic_energy_percent": {"O": 100}}, {"branches": 8, "range_cm-1": [1344, 1409], "kinetic_energy_percent": {"N": 71, "O": 29}}], "zero_point_energy_meV_per_atom": 76.1, "vibrational_free_energy_meV_per_atom": {"50 K": 76, "100 K": 73, "200 K": 59, "298 K": 39, "600 K": -59, "1000 K": -241}, "vibrational_entropy_J_per_K_mol_atoms": {"50 K": 3.0, "100 K": 8.3, "200 K": 16.9, "298 K": 23.5, "600 K": 37.7, "1000 K": 49.5}, "isochoric_heat_capacity_J_per_K_mol_atoms": {"50 K": 5.3, "100 K": 10.0, "200 K": 15.0, "298 K": 18.0, "600 K": 22.2, "1000 K": 23.8}, "isochoric_specific_heat_at_298_K_J_per_g_K": 0.408, "mean_on_site_force_constant_N_per_m": {"Pb": 102, "Cu": 232, "N": 900, "Se": 541, "O": 287}, "rms_displacement_along_one_axis_at_298_K_Å": {"Pb": 0.109, "Cu": 0.102, "N": 0.134, "Se": 0.099, "O": 0.148}, "rms_displacement_along_one_axis_at_0_K_Å": {"Pb": 0.036, "Cu": 0.043, "N": 0.062, "Se": 0.039, "O": 0.07}, "rms_displacement_by_axis_at_298_K_Å": {"Pb": {"a": 0.119, "b": 0.107, "c": 0.099}, "Cu": {"a": 0.106, "b": 0.1, "c": 0.099}, "N": {"a": 0.143, "b": 0.128, "c": 0.13}, "Se": {"a": 0.11, "b": 0.095, "c": 0.09}, "O": {"a": 0.153, "b": 0.154, "c": 0.135}}}, "ground_state": {"method": "r²SCAN+rVV10", "program": "dft", "energy_above_hull_meV_per_atom": 21, "magnetic_order": "ferromagnetic", "kind_of_order_is_decided_in_this_method": false}, "notes_on_the_results": {"notes": ["The zone's boundary is listed only where a wave doubles the cell. The softest mode there has 43% of its kinetic energy on Pb, 21% on O, 19% on Cu and 15% on Se, and moves the atoms mostly along a.", "The displacements are rough, since they rest on long waves that slide layers, chains or molecules past one another.", "The forces are those of its calculated ferromagnetic order at 0 K.", "The remaining notes are on the crystal's structure and ground state.", "The magnetic order is undecided, since the lowest states are too close to rank with confidence."]}, "run_times": {"this_property": ["r²SCAN+rVV10 single point, 344 runs (spin-polarised): from 73 s (46 atoms, 64 k-points) to 12 min (92 atoms, 32 k-points) on 16 vCPUs, summing to 22 h.", "PBEsol+U single point, 2 runs (46 atoms, 16 k-points, spin-polarised): 83 to 85 s each on 4 vCPUs (Intel Xeon).", "PBEsol+U search for the lowest filling of the orbitals (46 atoms, 9 k-points, spin-polarised, light settings): 12 min on 4 vCPUs (Intel Xeon).", "PBEsol+U relaxation, 2 runs (46 atoms, spin-polarised): 39 s (16 k-points, 8 steps) and 86 s (54 k-points, 2 steps) on 16 vCPUs.", "PBEsol+U single point with band energies, 2 runs (46 atoms, 54 k-points, spin-polarised): 49 s (bands at 16 k-points) and 75 s (bands at 29 k-points) on 16 vCPUs (AMD EPYC).", "PBEsol+U DFPT permittivity and Born charges with their ground state (46 atoms, 30 k-points, further k-points of its own for the field's response, spin-polarised): 2.5 min on 16 vCPUs (AMD EPYC).", "phonopy, phonon spectrum and thermal properties from given force constants (46 atoms): 14 s on 4 vCPUs (AMD EPYC).", "phonopy, phonon density of states from given force constants (46 atoms): 6 s on 4 vCPUs (AMD EPYC).", "phonopy, phonon dispersion from given force constants (46 atoms): 3 s on 4 vCPUs (AMD EPYC).", "Together these used 353 vCPU-hours."]}}